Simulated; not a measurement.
{"formula": "BaMg2Zn4Al", "space_group": "R-3m", "property": "Bader charges", "method": {"name": "r²SCAN, with Bader's analysis of the density", "program": "our DFT code", "known_error": "In our tests on over 100 crystals, our DFT code's and VASP's mean charges of an element differed by 0.01 e in the median, and by about 0.3 e at most, in perchlorates, where our DFT code's match a calculation with all the electrons."}, "notes": ["Sites are numbered by element in the order of the structure's list, and are given only where an element's atoms differ by 0.05 e or more.", "A Bader charge is not an oxidation state: in a salt it's usually smaller, and in an alloy it also counts how the atoms share the space.", "Our own script averages the atoms' charges, and gives any maximum of the density on a bond between two like atoms of a non-metal or metalloid to those atoms.", "Electrons between the atoms, as in an electride, count as an atom's unless the density has a maximum there."], "structure": {"cell": {"a": 4.512, "c": 29.748}, "sites": [["Ba", "3a", 0, 0, 0], ["Mg", "6c", 0, 0, 0.2298], ["Zn", "6c", 0, 0, 0.1274], ["Zn", "6c", 0, 0, 0.4113], ["Al", "3b", 0, 0, 0.5]], "relaxed_in": "r²SCAN", "starting_structure": "a calculated one from the Alexandria database"}, "values": {"mean_charges_e": {"Ba": 1.21, "Mg": 1.44, "Zn": -1.08, "Al": 0.22}, "charges_of_unlike_sites_e": {"Zn1": -0.88, "Zn2": -1.28}, "mean_basin_volumes_Å3": {"Ba": 31.2, "Mg": 8.0, "Zn": 27.5, "Al": 17.7}}, "ground_state": {"method": "r²SCAN", "program": "our DFT code", "energy_above_hull_meV_per_atom": 130, "magnetic_order": "none"}, "run_times": {"this_property": ["Our DFT code, r²SCAN single point with Bader charges (8 atoms, 578 k-points): 31 s on 4 vCPUs (Intel Xeon)."]}}